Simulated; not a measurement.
{"material": "amorphous SiO₂/largely crystalline HfO₂ with an oxide layer of 75% V and 25% Sc", "family": "dipole layers between amorphous silica and largely crystalline hafnia", "design": {"dopant": "V", "codopant": "Sc", "share": 25}, "added_cations_1e14_per_cm2": {"Sc": 1.81, "V": 5.44}, "method": "Learned potentials made this structure. NEP89 quenched the two films, and PET-MAD relaxed them, and then, with every mass set to 25 u, melted the middle of the stack at 5000 K, held it at 3200 K for 4.5 ps, cooled it to 1400 K in 9 ps and then to 100 K, and relaxed it. r²SCAN at 500 eV (PAW, Γ point, dipole correction) then relaxed it for up to 12 steps, towards 0.12 eV/Å. Atoms tagged 0 stayed where the potentials put them, and those tagged 2 moved as one body. The undoped stacks' and crystalline oxides' values were calculated beforehand in the DFT code, with the same PAW files. A threshold shift is the vacuum step of a blank, which is the same stack with a layer of HfO₂, less this stack's.", "check_against_measurements": "This method missed its check: for six elements, differences between mean shifts were 0.32 V off, where 0.25 was allowed and predicting no change gives 0.44. That supports a large change's direction, and not its size. The other quantities are unchecked. Measured with Sc alone, in other stacks: −0.05 V for a whole film of its oxide, with fixed charge taken out (Adachi et al., ECS Transactions 11(4), 157, 2007). No measured shift was compared for V.", "limits": "There is no silicon channel, gate metal or fixed charge, and the layer was put at the interface by hand. The potentials have no explicit long-range electrostatics. PET-MAD's energies favour large dipoles more than r²SCAN's do, so it probably exaggerates differences between layers. The slab's free faces can set its gap. The melt's height is fixed by an assumed volume for each oxide, which the added thickness mostly repeats.", "note": "This is one small glass. Its step scatters from glass to glass by 0.6 to 1.2 V, depending on the layer, so only the mean of many is a prediction. A state's shares are as the DFT code divides it among the atoms, and another division would give other shares.", "zero_of_the_shifts": "The blank only adds HfO₂ to HfO₂, which should shift nothing, yet its vacuum step lies 0.26 ± 0.05 V from that of the stack with no layer, for an unknown cause. So the zero of these shifts is unsure by about that much, and those from the blank were mostly more negative than the measured ones. This layer's mean shift is negative from the blank and positive from the stack with no layer, so the calculation doesn't show which way it moves a threshold.", "threshold_shift_of_all_cells_V": {"mean": -0.127, "standard_error": 0.072, "cells": 121, "mean_from_the_stack_with_no_layer": 0.141}, "r2SCAN": {"vacuum_step_hafnia_less_silica_eV": -1.905, "slab_gap_eV": 2.068, "highest_filled_state_shares": {"Si": 0.0, "O": 0.95, "Hf": 0.04, "V": 0.0, "Sc": 0.0}, "lowest_empty_state_shares": {"Si": 0.0, "O": 0.28, "Hf": 0.01, "V": 0.7, "Sc": 0.01}, "threshold_shift_V": 0.432, "largest_force_left_eV_per_angstrom": 0.099, "dopants": {"Sc": {"effective_coordination_number": 4.47, "oxygen_bond_angstrom": 2.061, "share_of_its_oxygens_on_Si": 0.1, "share_of_its_oxygens_on_Hf": 0.3}, "V": {"effective_coordination_number": 3.76, "oxygen_bond_angstrom": 1.713, "share_of_its_oxygens_on_Si": 0.13, "share_of_its_oxygens_on_Hf": 0.52}}, "Si_O_Si_bridges": 41, "oxygens_on_one_Si": 14, "O_O_bonds": 0}, "structure_from_the_learned_potentials": {"cell_angstrom": [10.5, 10.5, 30.0], "elements": "Si Si O O O O O Si O O Si O O O Si O O O Si O O Si Si O O O O Si O O O O Si O Si O Si O Si O O O O O Si O Si Si Si O O Si Si O O O O O O Si O O O O O Si O Si Si O Si O O O O Hf O Hf Hf Hf O O O O O O Hf Hf Hf O O O Hf Hf Hf O O O O O Hf O O O O Hf Hf O O Hf O Hf O O O Hf Hf O O O Hf Hf O O Hf O Hf Hf O Hf O Hf O O O O O O O O O O O O V O O V O O O O V O O O O V O O O O O O O Sc O V Sc V", "tags": "00011101010000001100100100011011000111101101111110000000010110110001011022212212211211211212211211212222111122221212121212111122212211111111222211111111111111111111111111", "positions_angstrom": [[7.484, 8.54, 6.349], [7.099, 0.85, 6.338], [1.597, 6.34, 6.007], [5.733, 10.444, 12.031], [8.58, 0.632, 14.957], [8.367, 9.934, 11.8], [4.735, 9.194, 9.016], [1.473, 7.918, 11.183], [6.748, 2.186, 5.472], [0.108, 0.638, 11.192], [2.865, 2.581, 6.474], [6.34, 3.605, 7.582], [8.898, 7.745, 6.396], [1.711, 3.65, 6.038], [1.023, 4.974, 6.649], [5.766, 0.5, 7.238], [5.674, 5.68, 17.381], [5.316, 4.881, 12.234], [5.43, 6.338, 6.113], [4.28, 2.982, 5.834], [6.051, 2.503, 11.265], [6.027, 9.98, 8.488], [9.657, 0.68, 8.168], [9.914, 3.038, 11.603], [5.428, 6.012, 7.728], [2.886, 7.628, 7.964], [1.308, 4.886, 8.251], [0.179, 0.564, 17.615], [1.606, 6.502, 10.4], [9.919, 5.189, 6.457], [6.558, 0.403, 9.697], [4.801, 7.29, 13.667], [6.574, 5.019, 8.365], [10.076, 2.051, 8.962], [5.82, 3.424, 6.041], [1.743, 2.529, 10.375], [6.943, 9.371, 12.286], [4.084, 1.909, 17.84], [7.139, 3.968, 15.122], [6.456, 7.503, 5.683], [4.053, 1.206, 10.229], [9.99, 5.076, 10.18], [7.07, 8.876, 7.898], [3.819, 9.632, 14.813], [5.436, 3.977, 10.929], [6.435, 4.777, 9.924], [9.646, 4.652, 11.703], [5.566, 1.03, 10.824], [9.665, 9.876, 10.821], [3.097, 2.569, 8.074], [2.08, 8.963, 5.878], [1.762, 10.338, 6.708], [2.645, 7.499, 6.359], [8.332, 1.097, 7.358], [2.472, 10.2, 8.152], [7.482, 9.965, 5.538], [10.321, 6.966, 8.408], [2.579, 8.826, 10.408], [4.007, 6.961, 5.67], [0.596, 5.864, 9.332], [1.544, 7.708, 12.793], [2.395, 1.121, 5.954], [9.309, 10.033, 9.248], [4.011, 3.802, 10.186], [0.201, 0.15, 7.038], [9.241, 6.435, 7.286], [7.943, 5.784, 7.978], [0.193, 2.11, 10.507], [3.154, 8.936, 8.886], [10.477, 8.506, 10.954], [3.194, 2.502, 9.681], [5.884, 4.93, 5.385], [5.557, 4.151, 22.598], [5.559, 7.652, 22.592], [8.085, 0.658, 22.792], [9.417, 2.5, 15.075], [8.082, 7.656, 22.789], [4.301, 0.651, 24.176], [5.577, 0.683, 20.484], [9.55, 4.154, 24.188], [2.831, 7.648, 22.783], [3.266, 9.478, 17.894], [6.751, 9.34, 20.951], [0.31, 0.664, 22.594], [6.93, 5.516, 14.713], [1.197, 5.858, 20.84], [4.302, 4.15, 24.181], [8.044, 9.442, 19.274], [0.016, 7.646, 20.464], [5.59, 2.404, 24.555], [2.201, 1.503, 16.021], [0.306, 4.152, 22.604], [9.551, 7.655, 24.176], [4.885, 3.755, 17.286], [10.149, 4.548, 20.612], [3.151, 2.397, 24.61], [1.59, 9.314, 20.805], [9.447, 9.502, 20.813], [0.342, 9.406, 24.538], [6.881, 0.611, 18.985], [1.719, 9.402, 23.071], [0.308, 7.65, 22.594], [2.835, 0.655, 22.785], [3.152, 9.4, 24.596], [6.007, 0.4, 16.09], [0.083, 0.757, 20.522], [8.439, 2.709, 18.497], [9.408, 2.383, 20.361], [8.401, 5.91, 24.609], [9.554, 0.656, 24.179], [5.561, 0.662, 22.596], [1.715, 2.402, 23.084], [3.945, 4.233, 19.148], [5.59, 9.403, 24.543], [6.741, 2.415, 21.039], [6.967, 5.904, 23.081], [5.536, 3.945, 20.433], [8.082, 4.155, 22.801], [3.641, 7.29, 19.617], [3.152, 5.904, 24.607], [5.393, 7.746, 20.492], [6.969, 9.406, 23.079], [1.494, 2.367, 20.928], [0.366, 9.777, 16.718], [6.695, 6.119, 12.82], [4.245, 2.189, 20.588], [4.299, 7.649, 24.171], [1.714, 5.899, 23.083], [8.403, 9.405, 24.607], [2.71, 2.562, 19.311], [0.341, 5.906, 24.555], [6.966, 2.406, 23.086], [6.518, 3.467, 18.648], [6.562, 7.92, 18.8], [8.175, 6.676, 16.835], [1.335, 0.908, 18.758], [6.128, 5.866, 20.827], [5.694, 8.107, 16.144], [1.284, 7.908, 18.714], [0.628, 3.514, 15.036], [8.403, 2.404, 24.615], [5.59, 5.903, 24.548], [0.342, 2.401, 24.558], [2.831, 4.151, 22.798], [2.734, 8.716, 19.319], [9.45, 0.382, 18.724], [4.264, 9.601, 20.313], [7.382, 10.131, 15.594], [0.439, 6.899, 15.413], [6.777, 9.26, 13.995], [5.786, 3.268, 15.605], [3.267, 4.089, 16.008], [5.086, 8.58, 14.602], [8.222, 3.543, 16.353], [1.545, 3.491, 17.873], [9.319, 7.912, 18.817], [9.154, 6.144, 20.907], [1.865, 3.181, 16.216], [9.979, 1.902, 16.986], [0.117, 5.284, 12.869], [6.703, 7.876, 11.819], [7.977, 3.212, 13.945], [8.087, 9.299, 16.893], [8.169, 5.157, 12.019], [9.388, 4.33, 18.77], [10.162, 7.944, 17.012], [9.262, 7.537, 13.481], [0.206, 6.866, 13.718], [3.802, 0.362, 16.554], [6.644, 7.024, 17.239]]}, "structure_after_r2SCAN": {"cell_angstrom": [10.5, 10.5, 30.0], "elements": "Si Si O O O O O Si O O Si O O O Si O O O Si O O Si Si O O O O Si O O O O Si O Si O Si O Si O O O O O Si O Si Si Si O O Si Si O O O O O O Si O O O O O Si O Si Si O Si O O O O Hf O Hf Hf Hf O O O O O O Hf Hf Hf O O O Hf Hf Hf O O O O O Hf O O O O Hf Hf O O Hf O Hf O O O Hf Hf O O O Hf Hf O O Hf O Hf Hf O Hf O Hf O O O O O O O O O O O O V O O V O O O O V O O O O V O O O O O O O Sc O V Sc V", "tags": "00011101010000001100100100011011000111101101111110000000010110110001011022212212211211211212211211212222111122221212121212111122212211111111222211111111111111111111111111", "positions_angstrom": [[7.484, 8.54, 6.349], [7.099, 0.85, 6.338], [1.597, 6.34, 6.007], [5.803, 10.432, 12.044], [8.834, 0.644, 15.033], [8.439, 9.962, 11.809], [4.735, 9.194, 9.016], [1.515, 7.911, 11.17], [6.748, 2.186, 5.472], [0.188, 0.621, 11.154], [2.865, 2.581, 6.474], [6.34, 3.605, 7.582], [8.898, 7.745, 6.396], [1.711, 3.65, 6.038], [1.023, 4.974, 6.649], [5.766, 0.5, 7.238], [6.129, 5.59, 17.396], [5.381, 4.881, 12.253], [5.43, 6.338, 6.113], [4.28, 2.982, 5.834], [6.087, 2.495, 11.287], [6.027, 9.98, 8.488], [9.657, 0.68, 8.168], [9.974, 3.018, 11.586], [5.428, 6.012, 7.728], [2.886, 7.628, 7.964], [1.308, 4.886, 8.251], [0.576, 0.483, 17.638], [1.643, 6.511, 10.37], [9.919, 5.189, 6.457], [6.578, 0.393, 9.697], [5.014, 7.221, 13.805], [6.574, 5.019, 8.365], [10.076, 2.051, 8.962], [5.82, 3.424, 6.041], [1.783, 2.533, 10.364], [7.03, 9.376, 12.306], [4.472, 1.84, 17.885], [7.502, 3.937, 15.146], [6.456, 7.503, 5.683], [4.091, 1.203, 10.239], [10.027, 5.091, 10.206], [7.07, 8.876, 7.898], [4.063, 9.549, 14.948], [5.478, 3.972, 10.944], [6.464, 4.77, 9.927], [9.704, 4.625, 11.72], [5.604, 1.022, 10.838], [9.718, 9.874, 10.812], [3.097, 2.569, 8.074], [2.08, 8.963, 5.878], [1.762, 10.338, 6.708], [2.645, 7.499, 6.359], [8.332, 1.097, 7.358], [2.472, 10.2, 8.152], [7.482, 9.965, 5.538], [10.321, 6.966, 8.408], [2.601, 8.846, 10.414], [4.007, 6.961, 5.67], [0.608, 5.871, 9.328], [1.655, 7.671, 12.77], [2.395, 1.121, 5.954], [9.33, 10.024, 9.248], [4.052, 3.796, 10.2], [0.201, 0.15, 7.038], [9.241, 6.435, 7.286], [7.943, 5.784, 7.978], [0.24, 2.102, 10.482], [3.154, 8.936, 8.886], [10.514, 8.498, 10.981], [3.237, 2.5, 9.677], [5.884, 4.93, 5.385], [5.936, 4.015, 22.636], [5.938, 7.515, 22.63], [8.464, 0.522, 22.831], [9.788, 2.484, 15.137], [8.461, 7.52, 22.828], [4.68, 0.515, 24.214], [5.977, 0.553, 20.526], [9.929, 4.018, 24.226], [3.21, 7.512, 22.821], [3.642, 9.398, 17.972], [7.158, 9.214, 20.982], [0.689, 0.528, 22.632], [7.195, 5.463, 14.719], [1.628, 5.719, 20.869], [4.681, 4.013, 24.219], [8.454, 9.33, 19.302], [0.411, 7.507, 20.491], [5.97, 2.267, 24.594], [2.548, 1.504, 16.065], [0.685, 4.015, 22.643], [9.93, 7.518, 24.215], [5.293, 3.684, 17.328], [10.6, 4.397, 20.63], [3.53, 2.261, 24.648], [2.005, 9.186, 20.833], [9.858, 9.378, 20.846], [0.721, 9.27, 24.577], [7.302, 0.515, 19.034], [2.098, 9.266, 23.11], [0.688, 7.514, 22.632], [3.214, 0.518, 22.823], [3.531, 9.263, 24.635], [6.287, 0.337, 16.176], [0.49, 0.631, 20.548], [8.823, 2.592, 18.545], [9.81, 2.249, 20.39], [8.78, 5.773, 24.647], [9.933, 0.519, 24.217], [5.94, 0.525, 22.634], [2.094, 2.265, 23.122], [4.351, 4.143, 19.205], [5.969, 9.266, 24.581], [7.134, 2.284, 21.076], [7.346, 5.768, 23.119], [5.94, 3.822, 20.475], [8.461, 4.019, 22.84], [4.076, 7.158, 19.636], [3.531, 5.768, 24.645], [5.815, 7.612, 20.522], [7.348, 9.27, 23.118], [1.88, 2.266, 20.965], [0.779, 9.696, 16.741], [6.775, 6.094, 12.856], [4.64, 2.059, 20.617], [4.678, 7.513, 24.209], [2.093, 5.762, 23.122], [8.782, 9.269, 24.646], [3.116, 2.483, 19.354], [0.72, 5.77, 24.593], [7.346, 2.269, 23.124], [6.903, 3.363, 18.688], [6.989, 7.792, 18.83], [8.598, 6.643, 16.801], [1.74, 0.832, 18.773], [6.546, 5.737, 20.876], [6.08, 8.06, 16.195], [1.694, 7.763, 18.752], [0.987, 3.546, 15.147], [8.782, 2.268, 24.653], [5.969, 5.767, 24.586], [0.722, 2.265, 24.596], [3.21, 4.014, 22.837], [3.148, 8.586, 19.376], [9.877, 0.25, 18.756], [4.672, 9.462, 20.362], [7.664, 10.092, 15.643], [0.75, 6.805, 15.413], [6.951, 9.288, 14.018], [6.178, 3.182, 15.645], [3.652, 4.08, 16.098], [5.343, 8.525, 14.708], [8.59, 3.507, 16.389], [1.914, 3.449, 17.966], [9.718, 7.804, 18.836], [9.593, 5.994, 20.918], [2.238, 3.186, 16.297], [10.344, 1.823, 17.036], [0.194, 5.246, 12.879], [6.807, 7.868, 11.866], [8.392, 3.224, 13.985], [8.405, 9.273, 16.926], [8.225, 5.126, 12.035], [9.758, 4.21, 18.815], [10.656, 7.83, 17.074], [9.458, 7.536, 13.588], [0.382, 6.808, 13.74], [4.102, 0.315, 16.622], [7.071, 6.955, 17.243]]}, "run_times": ["melt and quench of 2 cells with the learned potential PET-MAD, 64 runs (170 atoms): 3,135 to 6,532 s each on 4 vCPUs (AMD EPYC).", "r²SCAN relaxation, 127 runs (170 atoms): 95 to 1,466 s each on 16 vCPUs (AMD EPYC, Intel Xeon).", "HSE06 single point, 4 runs (170 atoms): 606 to 835 s each on 16 vCPUs (AMD EPYC)."]}